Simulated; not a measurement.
{"formula": "CoMnFe(PO4)3", "space_group": "Pm", "property": "Bader charges", "method": {"name": "r²SCAN+U (U = 2.3 eV on Co, 1.7 eV on Mn and 2.5 eV on Fe), with Bader's analysis of the density", "program": "our DFT code", "known_error": "In our tests on over 100 crystals, our DFT code's and VASP's mean charges of an element differed by 0.01 e in the median, and by about 0.3 e at most, in perchlorates, where our DFT code's match a calculation with all the electrons."}, "notes": ["Sites are numbered by element in the order of the structure's list, and are given only where an element's atoms differ by 0.05 e or more.", "A Bader charge is not an oxidation state: in a salt it's usually smaller, and in an alloy it also counts how the atoms share the space.", "Our own script averages the atoms' charges, and gives any maximum of the density on a bond between two like atoms of a non-metal or metalloid to those atoms.", "The remaining notes are on the crystal's structure and ground state.", "In our tests on oxides, the gap in r²SCAN with a U missed measured ones by 0.5 eV on average, and was about as often too wide as too narrow.", "r²SCAN+U can choose the wrong magnetic order, or give one to a crystal that really has none."], "caution": "The crystal's structure or ground state is in some doubt; see the notes after the results.", "values": {"mean_charges_e": {"Co": 1.84, "Mn": 1.94, "Fe": 2.03, "P": 3.88, "O": -1.45}, "charges_of_unlike_sites_e": {"O1": -1.42, "O2": -1.42, "O3": -1.4, "O4": -1.48, "O5": -1.43, "O6": -1.44, "O7": -1.44, "O8": -1.43, "O9": -1.47, "O10": -1.41, "O11": -1.42, "O12": -1.39, "O13": -1.43, "O14": -1.48, "O15": -1.48, "O16": -1.44, "O17": -1.48, "O18": -1.43, "O19": -1.44, "O20": -1.43, "O21": -1.48, "O22": -1.49, "O23": -1.48, "O24": -1.41, "O25": -1.46, "O26": -1.45, "O27": -1.46, "O28": -1.47, "O29": -1.47, "O30": -1.48, "O31": -1.47, "O32": -1.47, "O33": -1.48, "O34": -1.45, "O35": -1.46, "O36": -1.46}, "mean_basin_volumes_Å3": {"Co": 8.1, "Mn": 8.3, "Fe": 7.9, "P": 2.7, "O": 14.3}}, "structure": {"cell": {"a": 9.694, "b": 5.861, "c": 14.403, "beta": 90.25}, "sites": [["Co", "1a", 0.0017, 0, 0.0063], ["Co", "1a", 0.0028, 0, 0.673], ["Co", "1a", 0.0032, 0, 0.3412], ["Co", "1b", 0.0432, 0.5, 0.5071], ["Mn", "1a", 0.4921, 0, 0.7976], ["Mn", "1a", 0.4894, 0, 0.4656], ["Mn", "1b", 0.5573, 0.5, 0.632], ["Mn", "1b", 0.5566, 0.5, 0.3004], ["Fe", "1a", 0.5002, 0, 0.1381], ["Fe", "1b", 0.0452, 0.5, 0.1759], ["Fe", "1b", 0.0481, 0.5, 0.8424], ["Fe", "1b", 0.5531, 0.5, 0.9712], ["P", "1a", 0.1779, 0, 0.1924], ["P", "1a", 0.1784, 0, 0.5275], ["P", "1a", 0.1805, 0, 0.8583], ["P", "1a", 0.6795, 0, 0.6234], ["P", "1a", 0.6817, 0, 0.9562], ["P", "1a", 0.6805, 0, 0.2921], ["P", "1b", 0.367, 0.5, 0.4569], ["P", "1b", 0.3685, 0.5, 0.7883], ["P", "1b", 0.3706, 0.5, 0.1235], ["P", "1b", 0.8684, 0.5, 0.0291], ["P", "1b", 0.8659, 0.5, 0.3623], ["P", "1b", 0.8691, 0.5, 0.6941], ["O", "1a", 0.1517, 0, 0.0879], ["O", "1a", 0.1527, 0, 0.754], ["O", "1a", 0.151, 0, 0.4225], ["O", "1a", 0.3321, 0, 0.2101], ["O", "1a", 0.3346, 0, 0.5427], ["O", "1a", 0.3358, 0, 0.8752], ["O", "1a", 0.6518, 0, 0.3958], ["O", "1a", 0.6538, 0, 0.7278], ["O", "1a", 0.6578, 0, 0.0604], ["O", "1a", 0.8359, 0, 0.6085], ["O", "1a", 0.8354, 0, 0.2764], ["O", "1a", 0.8386, 0, 0.94], ["O", "1b", 0.2108, 0.5, 0.4417], ["O", "1b", 0.2141, 0.5, 0.7698], ["O", "1b", 0.2169, 0.5, 0.107], ["O", "1b", 0.3954, 0.5, 0.5611], ["O", "1b", 0.3946, 0.5, 0.8923], ["O", "1b", 0.3973, 0.5, 0.2283], ["O", "1b", 0.7099, 0.5, 0.3803], ["O", "1b", 0.7133, 0.5, 0.7091], ["O", "1b", 0.7149, 0.5, 0.0486], ["O", "1b", 0.8897, 0.5, 0.2587], ["O", "1b", 0.8942, 0.5, 0.9255], ["O", "1b", 0.8966, 0.5, 0.5897], ["O", "2c", 0.1052, 0.2044, 0.242], ["O", "2c", 0.1093, 0.2049, 0.5772], ["O", "2c", 0.1095, 0.2049, 0.9078], ["O", "2c", 0.4363, 0.2954, 0.4069], ["O", "2c", 0.4404, 0.2951, 0.7394], ["O", "2c", 0.4437, 0.2957, 0.0747], ["O", "2c", 0.6093, 0.2025, 0.241], ["O", "2c", 0.6103, 0.2045, 0.5734], ["O", "2c", 0.6122, 0.2068, 0.908], ["O", "2c", 0.9371, 0.295, 0.4124], ["O", "2c", 0.9389, 0.2958, 0.7444], ["O", "2c", 0.9416, 0.296, 0.079]], "relaxed_in": "r²SCAN+U (U = 2.3 eV on Co, 1.7 eV on Mn and 2.5 eV on Fe)", "starting_structure": "a calculated one from the Materials Project"}, "ground_state": {"method": "r²SCAN+U", "program": "our DFT code", "energy_above_hull_meV_per_atom": 30, "magnetic_order": "ferrimagnetic", "kind_of_order_is_decided_in_this_method": false}, "notes_on_the_results": {"notes": ["The remaining notes are on the crystal's structure and ground state.", "In rougher runs, whose k-points may differ, another magnetic order lies only 3.8 meV per Co or Mn or Fe atom above the one that is given, and has a gap in r²SCAN+U that is about 0.5 eV narrower."]}, "run_times": {"this_property": ["Our DFT code, r²SCAN+U single point with Bader charges (72 atoms, 48 k-points, spin-polarised): 13 min on 16 vCPUs (Intel Xeon)."]}}